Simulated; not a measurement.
{"formula": "CoNi2Cu", "space_group": "R3m", "property": "magnetic ground state among collinear orders", "method": {"name": "r²SCAN", "program": "dft", "known_error": "On metals of V to Ni other than oxides and halides in our tests, it told rightly whether a magnet has a net moment or is an antiferromagnet in 82 of 96, made strong magnets' net moments 14% too large on average, and gave moments to 13 of 22 that have no magnetic order. Its competing phases and elements may have used any of our builds. Put on one zero, their energies agreed within 0.13 meV per atom in nine of ten, but about one magnetic run in fifty ended in another state."}, "notes": ["The moments are spins alone, and a site's is that within a sphere whose radius is about 0.4 of its atom's shortest bond.", "A label such as Ni1 counts that element's sites, in the structure's order.", "Moments that are too large can reverse the polarisation's sign, as they do in iron.", "r²SCAN puts the magnetic metals Cr, Fe and Co too low in energy beside many of their compounds, so one that has been made can seem unstable, most of all where that element is among its competing phases.", "In our tests r²SCAN made most magnetic metals' net moments too large, a few by over half. A weak moment can be several times too large, and even a large one may not be real."], "caution": "Some of these results are doubtful; see the notes after them.", "values": {"magnetic_order": "ferromagnetic", "kind_of_order_is_decided_in_this_method": false, "net_moment_μB_per_formula_unit": 3.21, "magnetisation_T": 0.87, "site_moments_μB": {"Co": 2.0, "Ni1": 0.73, "Ni2": 0.71}, "spin_polarisation_at_fermi_level_percent": -64, "list_of_orders": [{"order": "parallel spins", "energy_meV_per_magnetic_atom": 0}, {"order": "spins opposed in none of the Co–Ni1 pairs at 2.46 Å and all of the Ni1–Ni2 pairs at 4.18 Å", "energy_meV_per_magnetic_atom": 3.5}, {"order": "spins opposed in 1/6 of the Co–Ni1 pairs at 2.46 Å and half of the Ni1–Ni2 pairs at 4.18 Å (0.3 to 0.6 μB on Ni)", "energy_meV_per_magnetic_atom": 93}]}, "structure": {"cell": {"a": 2.468, "c": 24.548}, "sites": [["Co", "3a", 0, 0, 0], ["Ni", "3a", 0, 0, 0.4149], ["Ni", "3a", 0, 0, 0.585], ["Cu", "3a", 0, 0, 0.1668]], "relaxed_in": "r²SCAN", "starting_structure": "a calculated one from the Alexandria database"}, "ground_state": {"method": "r²SCAN", "program": "dft", "energy_above_hull_meV_per_atom": 45}, "notes_on_the_results": {"notes": ["By their coarse meshes of k-points, the list's energies can be several meV off.", "The polarisation is averaged over about 0.1 eV, and is negative since it favours the minority spin.", "Another structure of this formula, one from Alexandria in space group R-3m, lies 7 meV per atom below the crystal.", "The magnetic order is undecided, since the lowest states are too close to rank with confidence. One of them has opposed spins and no net moment, and the values are for another.", "This is the lowest state found from 18 collinear starts. The list's distances and energies, per Co or Ni atom, are from rougher runs with fewer k-points, on the structure relaxed from parallel spins. With the two compared states relaxed and with the full k-points, the best other state lies 2.6 meV per Co or Ni atom higher. The list leaves out further states, from +137 up."]}}